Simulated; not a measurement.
{"formula": "BaZnF4", "space_group": "Cmc2_1", "property": "a first look at the mean thermal expansion and, from orthorhombic up, each axis's", "method": {"name": "quasi-harmonic phonons in a learned potential, starting from the crystal as relaxed in r²SCAN", "program": "the learned potential PET-OMat", "settings": {"potential": "PET-OMat"}, "run_in": "PET-OMat", "in_general": "The potential, not DFT, relaxes the crystal, whose phonons are calculated with it pulled and pushed. Grüneisen's relation gives the expansion, at the volume of 0 K. A potential's phonons can change erratically with strain. Which axis expands most is often wrong. The potential gives the forces and stresses. Our own scripts relax the crystal and take its compliance and force constants by finite differences, phonopy interpolates those, and the scripts sum over the modes."}, "values": {"mean_linear_thermal_expansion_at_300_K_by_a_learned_potential_in_10⁻⁶/K": null, "mean_linear_thermal_expansion_from_300_to_1000_K_by_a_learned_potential_in_10⁻⁶/K": null, "mean_Grüneisen_parameter_at_300_K_by_a_learned_potential": null, "thermal_pressure_coefficient_at_300_K_by_a_learned_potential_in_MPa/K": null, "Reuss_bulk_modulus_at_300_K_by_a_learned_potential_in_GPa": null, "heat_capacity_at_constant_pressure_at_300_K_by_a_learned_potential_in_J/(K·mol_of_atoms)": null, "thermal_expansion_along_a_at_300_K_by_a_learned_potential_in_10⁻⁶/K": null, "thermal_expansion_along_b_at_300_K_by_a_learned_potential_in_10⁻⁶/K": null, "thermal_expansion_along_c_at_300_K_by_a_learned_potential_in_10⁻⁶/K": null}, "structure": {"cell": {"a": 4.212, "b": 14.5, "c": 5.822}, "sites": [["Ba", "4a", 0, 0.1464, 0], ["Zn", "4a", 0, 0.4121, 0.0375], ["F", "4a", 0, 0.0779, 0.5483], ["F", "4a", 0, 0.3012, 0.2396], ["F", "4a", 0, 0.3311, 0.7672], ["F", "4a", 0, 0.4718, 0.3612]], "relaxed_in": "r²SCAN", "starting_structure": "a measured one from the Crystallography Open Database"}, "notes_on_the_results": {"notes": ["Thermal expansion, quasi-harmonic to first order, in the learned potential PET-OMat, which learned PBE. The potential itself relaxed the crystal, to 15.79 Å³ per atom, and every value here is for that structure, which DFT didn't relax. The expansion isn't settled, since some modes change so steeply with strain that the approximation fails by 300 K, as it does near a soft mode or in a very anharmonic crystal. Taken at face value it gives a mean linear coefficient of 22.6 × 10⁻⁶/K. The numbers that follow may be far off, and aren't counted as results. The phonons are on a dense mesh, with the crystal pulled and pushed a little. The axes are those of its cell in Cmc2_1, with a = 4.25, b = 14.95 and c = 5.96 Å. The values along them are very unsure: the length of our pulls alone can part two equivalent directions by 10 × 10⁻⁶/K, as it did when hcp Zr was treated as orthorhombic. It leaves out electrons, spins, defects, melting and other changes of phase, and any anharmonicity beyond the modes' shift with strain.", "At 300 K the mean linear coefficient is 22.6 × 10⁻⁶/K: 15.8 along a, 29.1 along b and 23.0 along c. The mean coefficient is 15.1 at 100 K, 20.7 at 200 K, 23.4 at 400 K and 23.8 at 500 K. By 700 K its length along an axis has changed by over 1.7%, beyond which this first-order theory isn't trusted. At face value, and if the crystal stays solid, it gives an average of 23.9 from 300 to 1000 K, which isn't counted as a result. The modes and the stiffness are kept as at 0 K, so a real crystal's coefficient usually rises further when hot.", "At 300 K the coefficient is the mean Grüneisen parameter, 1.52, times the heat capacity, 2.37 J/(K cm³), over three times the bulk modulus, 53.2 GPa by Reuss's bound, all at the volume that zero-point motion gives at 0 K. The first two multiply to the thermal pressure coefficient, by which the pressure rises at fixed volume: 3.61 MPa/K.", "The lowest third of the modes, at 86 cm⁻¹ on average and with 42% of their kinetic energy on Ba, have a Grüneisen parameter of 1.98, and add 10.6 × 10⁻⁶/K to the mean coefficient. For the middle third (186 cm⁻¹, 73% on F) those are 1.16 and 5.9, and for the highest (323 cm⁻¹, 89% on F) 1.38 and 6.1.", "If the cell were held, the thermal pressure would grow by 4.40 along a, 3.39 along b and 3.77 along c, in MPa/K. The compliances that turn that into strain, at the volume of 0 K, are S₁₁ = 15.2, S₂₂ = 21.0, S₃₃ = 25.1, S₁₂ = −3.28, S₁₃ = −10.6 and S₂₃ = −7.39 per TPa.", "Zero-point motion changes the static crystal's volume by +0.93%, and warming to 300 K by a further +1.48%. That takes the bulk modulus from the static crystal's 53.4 GPa to 52.8. The heat capacity at 300 K is 22.8 J/(K·mol of atoms) at constant volume, and 23.5 at constant pressure."]}, "run_times": {"this_calculation": ["The learned potential PET-OMat, relaxation (12 atoms): 9 s on 4 vCPUs (Intel Xeon).", "The learned potential PET-OMat, relaxation, and quasi-harmonic phonons in supercells (12-atom unit cell): 94 s on 4 vCPUs (Intel Xeon).", "Together these used 6.9 vCPU-minutes."]}}